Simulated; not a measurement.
{"formula": "CsSrBiBr6", "space_group": "P312", "property": "spin–orbit splittings at the band edges", "method": {"name": "r²SCAN with spin–orbit coupling", "program": "dft", "known_error": "In our tests on 11 semiconductors with no atom heavier than tellurium, r²SCAN's split-off energies were typically 5% under the measured ones (in Carrier and Wei, arXiv:cond-mat/0403409), while its gaps are usually too narrow, and its spin splittings have had only one test against measurement (Sakano et al., arXiv:1205.3005)."}, "notes": ["The bands, and so the gap, were made self-consistent with spin–orbit coupling, with no atom moved.", "Coordinates of k are in the reciprocal axes of the conventional cell.", "The remaining notes are on the crystal's structure and ground state.", "Without spin–orbit coupling, the gap in r²SCAN+rVV10 of a compound of Pb, Bi or Po can be far wider than the real one, as it is in PbTe and Bi₂Te₃.", "With spin–orbit coupling a gap in r²SCAN+rVV10 is usually too narrow, so it needn't be nearer the real one than the gap without."], "values": {"r²SCAN_gap_without_the_coupling_eV": 3.89, "r²SCAN_gap_with_the_coupling_eV": 2.8, "valence_top_at": "H", "conduction_bottom_at": "near k = (0.33, 0.33, 0.25)", "valence_spin_splitting_meV": 52, "conduction_spin_splitting_meV": 260}, "structure": {"cell": {"a": 7.73, "c": 7.378}, "sites": [["Cs", "1a", 0, 0, 0], ["Sr", "1d", "1/3", "2/3", 0.5], ["Bi", "1f", "2/3", "1/3", 0.5], ["Br", "6l", 0.3896, 0.0161, 0.7309]], "relaxed_in": "r²SCAN+rVV10", "starting_structure": "a calculated one from the Alexandria database"}, "ground_state": {"method": "r²SCAN+rVV10", "program": "dft", "energy_above_hull_meV_per_atom": 56, "magnetic_order": "none"}, "notes_on_the_results": {"notes": ["Without the coupling, neither edge is a threefold level that lies clear of the other bands, so no split-off energy is given.", "Spins at the valence edge: the band's two branches lie 52 meV apart, with their spins along [0 0 1]. The edge is a valley away from the k-points at which time reversal makes them meet, so it has no linear coefficient. Of such points the band comes nearest to the edge at L, 56 meV lower, near which its branches part by 2αk, with α of 0.22 eV Å roughly along [0 3 2], 0.13 along [2 1 0], and 0.07 at right angles to both.", "Spins at the conduction edge: the band's two branches lie 257 meV apart, with their spins along [0 0 1]. The edge is a valley away from the k-points at which time reversal makes them meet, so it has no linear coefficient. Of such points the band comes nearest to the edge at A, 131 meV higher, near which its branches part by 2αk, with α of 0.32 eV Å along [0 0 1] and 0.18 across it."]}, "run_times": {"this_property": ["r²SCAN single point, 2 runs (9 atoms): 7 s (3×3×3 k-mesh) and 12 s (5×5×5 k-mesh) on 4 vCPUs (AMD EPYC).", "r²SCAN single point with band energies, 3 runs (9 atoms, 3×3×3 k-mesh): from 12 s (bands at 19 k-points) to 18 s (bands at 31 k-points) on 4 vCPUs (AMD EPYC), summing to 47 s.", "r²SCAN+SOC single point with band energies (9 atoms, 3×3×3 k-mesh, with a search for the band edges over many further k-points): 24 s on 16 vCPUs (AMD EPYC).", "Together these used 11 vCPU-minutes."]}}